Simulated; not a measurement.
{"formula": "TiCr3Pd12", "space_group": "P4/mmm", "property": "electric field gradients and quadrupole couplings", "method": {"name": "r²SCAN", "program": "our DFT code", "known_error": "In our tests on 74 crystals, none a known magnet or with a U, 83 quadrupole couplings lay typically 10% from the measured ones, but small ones can be far off, and in four salts with nearly degenerate d orbitals Fe's Mössbauer splittings were mostly 1.6 to 3 times too large."}, "notes": ["The gradients are for atoms at rest. Vzz is the tensor's principal value of largest size. A coupling is the size of eQVzz/h, for the isotope's tabulated quadrupole moment Q (Stone, IAEA, INDC(NDS)-0833, 2021). A site's number counts its element's sites in the structure's order.", "The gradients are those of the magnetic state, whose order, uneven filling of the orbitals or slight distortion can give a site a gradient or an asymmetry that the structure's symmetry forbids. Where it makes a site's atoms differ, the largest is given. An NQR line leaves out the hyperfine field of that order, which would split it.", "The remaining notes are on the crystal's structure and ground state.", "r²SCAN can give a metal moments that are too large, or that the real one lacks, and can choose the wrong order."], "caution": "Some of these results are doubtful; see the notes after them.", "values": {"sites": {"Ti": {"Vzz_1e21_V_per_m2": -0.42, "asymmetry": 0.0, "Vzz_axis": "along c", "isotope": "49Ti", "quadrupole_coupling_size_MHz": 2.51, "highest_NQR_line_MHz": 0.537}, "Cr1": {"Vzz_1e21_V_per_m2": 0.48, "asymmetry": 0.0, "isotope": "53Cr", "quadrupole_coupling_size_MHz": 1.74, "highest_NQR_line_MHz": 0.871}, "Cr2": {"Vzz_1e21_V_per_m2": -0.63, "asymmetry": 0.0, "isotope": "53Cr", "quadrupole_coupling_size_MHz": 2.27, "highest_NQR_line_MHz": 1.13}, "Pd1": {"Vzz_1e21_V_per_m2": -7.9, "asymmetry": 0.0, "isotope": "105Pd", "quadrupole_coupling_size_MHz": 126, "highest_NQR_line_MHz": 37.8}, "Pd2": {"Vzz_1e21_V_per_m2": -4.43, "asymmetry": 0.0, "isotope": "105Pd", "quadrupole_coupling_size_MHz": 70.7, "highest_NQR_line_MHz": 21.2}, "Pd3": {"Vzz_1e21_V_per_m2": -4.13, "asymmetry": 0.0, "isotope": "105Pd", "quadrupole_coupling_size_MHz": 65.8, "highest_NQR_line_MHz": 19.8}, "Pd4": {"Vzz_1e21_V_per_m2": -6.18, "asymmetry": 0.09, "isotope": "105Pd", "quadrupole_coupling_size_MHz": 98.6, "highest_NQR_line_MHz": 29.5}, "Pd5": {"Vzz_1e21_V_per_m2": -4.29, "asymmetry": 0.15, "isotope": "105Pd", "quadrupole_coupling_size_MHz": 68.5, "highest_NQR_line_MHz": 20.4}}}, "structure": {"cell": {"a": 3.895, "c": 15.565}, "sites": [["Ti", "1a", 0, 0, 0], ["Cr", "1b", 0, 0, 0.5], ["Cr", "2g", 0, 0, 0.2523], ["Pd", "1c", 0.5, 0.5, 0], ["Pd", "1d", 0.5, 0.5, 0.5], ["Pd", "2h", 0.5, 0.5, 0.2489], ["Pd", "4i", 0, 0.5, 0.1225], ["Pd", "4i", 0, 0.5, 0.3754]], "relaxed_in": "r²SCAN", "starting_structure": "a calculated one from the Alexandria database"}, "ground_state": {"method": "r²SCAN", "program": "our DFT code", "energy_above_hull_meV_per_atom": 0, "magnetic_order": "antiferromagnetic"}, "notes_on_the_results": {"notes": ["At Ti, a coarser mesh of k-points changes the gradient by 7%.", "The gradient at Pd1, Pd2, Pd3, Pd4 and Pd5 is what is left of large parts that cancel. In our repeats of gradients over 0.3 × 10²¹ V/m² that passed our other checks, our DFT code's and VASP's sizes differed by over a quarter at 3 of 36 sites of Pd and 12 of 55 of Pt.", "At Cr1, Cr2, Pd1, Pd2, Pd3, Pd4 and Pd5, a coarser mesh of k-points may change the gradient by up to a quarter, or by 0.04 × 10²¹ V/m² where it is small."]}, "run_times": {"this_property": ["Our DFT code, r²SCAN single point with electric field gradients, 2 runs (32 atoms, spin-polarised): 65 s (128 k-points) and 92 s (256 k-points) on 16 vCPUs (AMD EPYC)."]}}